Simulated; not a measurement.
{"material": "β-Al₀.₅Ga₁.₅O₃/β-AlGaO₃ on β-Al₀.₅Ga₁.₅O₃(−201)", "family": "junctions of β-Ga₂O₃'s alloys", "design": {"substrate": "beta-Al0.5Ga1.5O3", "face": "-201", "first": "beta-Al0.5Ga1.5O3", "second": "beta-AlGaO3"}, "junction": "β-Al₀.₅Ga₁.₅O₃/β-AlGaO₃ on β-Al₀.₅Ga₁.₅O₃(−201)", "structure": "β-gallia", "substrate": "β-Al₀.₅Ga₁.₅O₃", "face": "(−201)", "method": {"program": "dft", "version": "0.2.0 for most permittivities and relaxations of superlattices", "settings": "PAW at 520 eV. Each layer is relaxed in r²SCAN as a strained bulk crystal. Its band edges are those of a dielectric-dependent hybrid, which is PBE0 with its share of exact exchange set once to the inverse of the layer's electronic permittivity in r²SCAN. r²SCAN adds the shifts from a finer k-mesh and from spin–orbit coupling. The potentials at the atoms of an r²SCAN superlattice line up the two layers, whose middles are held while the interfaces relax, and the barriers are the mean of its two interfaces'."}, "check_against_measurements": {"summary": "The barrier for electrons was compared with 10 measured junctions of β-(Al,Ga)₂O₃ on β-Ga₂O₃ (Bhuiyan et al., 2020, 2021 and 2023; Wakabayashi et al., 2018), each a valence offset from photoemission plus measured gaps, with up to 52% Al, which was rounded to eighths. Its mean error was 0.07 eV in a value and 0.12 eV in a change between two junctions, but nine of the ten come from one laboratory and are uncertain by 0.15 to 0.2 eV, and four are on (100), which isn't offered here since its calculated value depends by up to 0.2 eV on where the alloy's cell is cut. The barrier for holes, on which the type of alignment rests, failed its check, and the face's effect, alloys with In or more Al, other substrates and the gaps are unchecked.", "properties": {"barrier for electrons": {"bar": "met", "least_change_taken_as_resolved": "0.2 eV"}}, "failed": {"barrier for holes": "an error in a change of 0.133 eV, against a bar of 0.06 and 0.125 for predicting no change"}}, "warnings": "An alloy is one small ordered cell, the interfaces are undoped, and the atoms don't vibrate. Whether a layer could be grown, or would relax its strain, separate or take another structure, is untested.", "definitions": "The barrier for electrons is the second layer's conduction edge less the first's, and that for holes is the first's valence edge less the second's. Of the four methods, the last is the result, and the only one that the check against measurements speaks of. The substrate only sets the lattice in the plane. Strain is positive under tension, against a lattice that in an alloy is interpolated linearly between calculated ones.", "barriers_from_the_first_layer_into_the_second_eV": {"r²SCAN": {"electrons": 0.46, "holes": 0.031}, "HSE06": {"electrons": 0.437, "holes": 0.048}, "dielectric-dependent hybrid": {"electrons": 0.506, "holes": 0.167}, "that hybrid with spin–orbit coupling": {"electrons": 0.506, "holes": 0.166}}, "calculated_alignment": "straddling (type I)", "layers": [{"material": "β-Al₀.₅Ga₁.₅O₃", "is_an_ordered_model_of_an_alloy": true, "strains_along_the_cell_vectors_in_the_plane_percent": [0.0, 0.0], "principal_strains_in_the_plane_percent": [0.0, 0.0], "strain_along_the_growth_percent": -0.04, "mean_bonds_A": {"Al–O": 1.941, "Ga–O": 1.99, "Ga–O in tetrahedra": 1.843}, "electronic_permittivity_r2scan": 3.56, "share_of_exact_exchange": 0.281, "orbitals_of_the_edges_r2scan": {"valence": {"O 2p": 0.984, "Ga 3d": 0.011}, "conduction": {"O 2s": 0.307, "O 2p": 0.046, "Al 3s": 0.075, "Ga 4s": 0.559, "Ga 4p": 0.012}}, "gap_eV": {"r²SCAN": 3.37, "HSE06": 4.502, "dielectric-dependent hybrid": 5.553, "that hybrid with spin–orbit coupling": 5.554}, "structure_before_relaxing_A": {"symbols": ["O", "O", "O", "O", "O", "O", "O", "O", "O", "O", "O", "O", "Al", "Ga", "Al", "Ga", "Ga", "Ga", "Ga", "Ga"], "cell": [[14.598322, 0.0, 0.0], [0.0, 3.007, 0.0], [3.398324, 0.0, 4.651937]], "positions": [[3.262946, 0.0, 1.00947], [10.562107, 1.5035, 1.00947], [12.93723, 0.0, 1.023426], [5.638069, 1.5035, 1.023426], [8.141324, 0.0, 1.232763], [15.440485, 1.5035, 1.232763], [9.855323, 0.0, 3.419173], [2.556162, 1.5035, 3.419173], [5.059416, 0.0, 3.62851], [12.358577, 1.5035, 3.62851], [14.7337, 0.0, 3.642466], [7.434539, 1.5035, 3.642466], [4.983819, 0.0, 0.027912], [12.28298, 1.5035, 0.027912], [13.012827, 0.0, 4.624025], [5.713666, 1.5035, 4.624025], [14.592828, 0.0, 1.790996], [7.293667, 1.5035, 1.790996], [3.403818, 0.0, 2.860941], [10.702979, 1.5035, 2.860941]]}, "structure_after_relaxing_A": {"symbols": ["O", "O", "O", "O", "O", "O", "O", "O", "O", "O", "O", "O", "Al", "Ga", "Al", "Ga", "Ga", "Ga", "Ga", "Ga"], "cell": [[14.598322, 0.0, 0.0], [0.0, 3.007, 0.0], [3.409314, 0.0, 4.650172]], "positions": [[3.338374, 0.0, 0.98453], [10.512331, 1.5035, 1.007306], [12.917642, -0.0, 1.042019], [5.651701, 1.5035, 0.962062], [8.175895, 0.0, 1.195284], [15.456874, 1.5035, 1.225825], [9.831742, -0.0, 3.454888], [2.550763, 1.5035, 3.424346], [5.089994, 0.0, 3.608153], [12.355935, 1.5035, 3.68811], [14.669262, -0.0, 3.665642], [7.495305, 1.5035, 3.642866], [5.008278, 0.0, 0.000463], [12.252828, 1.5035, 0.022596], [12.999359, -0.0, 4.649708], [5.754809, 1.5035, 4.627576], [14.579031, -0.0, 1.806134], [7.297231, 1.5035, 1.777911], [3.428606, 0.0, 2.844038], [10.710405, 1.5035, 2.872261]]}}, {"material": "β-AlGaO₃", "is_an_ordered_model_of_an_alloy": true, "strains_along_the_cell_vectors_in_the_plane_percent": [0.94, 1.11], "principal_strains_in_the_plane_percent": [0.94, 1.11], "strain_along_the_growth_percent": -0.8, "mean_bonds_A": {"Al–O": 1.943, "Ga–O in tetrahedra": 1.848}, "electronic_permittivity_r2scan": 3.36, "share_of_exact_exchange": 0.298, "orbitals_of_the_edges_r2scan": {"valence": {"O 2p": 0.979, "Ga 4p": 0.008}, "conduction": {"O 2s": 0.309, "O 2p": 0.056, "Al 3s": 0.206, "Ga 4s": 0.424}}, "gap_eV": {"r²SCAN": 3.861, "HSE06": 4.988, "dielectric-dependent hybrid": 6.225, "that hybrid with spin–orbit coupling": 6.225}, "structure_before_relaxing_A": {"symbols": ["O", "O", "O", "O", "O", "O", "O", "O", "O", "O", "O", "O", "Al", "Al", "Al", "Al", "Ga", "Ga", "Ga", "Ga"], "cell": [[14.598322, 0.0, 0.0], [0.0, 3.007, 0.0], [3.3504, 0.0, 4.585538]], "positions": [[3.252547, 0.0, 0.995062], [10.551708, 1.5035, 0.995062], [12.926687, 0.0, 1.008818], [5.627526, 1.5035, 1.008818], [8.128624, 0.0, 1.215168], [15.427785, 1.5035, 1.215168], [9.820098, 0.0, 3.37037], [2.520937, 1.5035, 3.37037], [5.022035, 0.0, 3.57672], [12.321196, 1.5035, 3.57672], [14.696176, 0.0, 3.590476], [7.397015, 1.5035, 3.590476], [4.983532, 0.0, 0.027513], [12.282693, 1.5035, 0.027513], [12.96519, 0.0, 4.558025], [5.666029, 1.5035, 4.558025], [14.574377, 0.0, 1.765432], [7.275216, 1.5035, 1.765432], [3.374345, 0.0, 2.820106], [10.673506, 1.5035, 2.820106]]}, "structure_after_relaxing_A": {"symbols": ["O", "O", "O", "O", "O", "O", "O", "O", "O", "O", "O", "O", "Al", "Al", "Al", "Al", "Ga", "Ga", "Ga", "Ga"], "cell": [[14.598322, 0.0, 0.0], [0.0, 3.007, 0.0], [3.418904, 0.0, 4.57688]], "positions": [[3.287541, -0.0, 0.971517], [10.586702, 1.5035, 0.971517], [12.92824, -0.0, 0.960839], [5.629079, 1.5035, 0.960839], [8.19421, -0.0, 1.172002], [15.493371, 1.5035, 1.172002], [9.823016, 0.0, 3.404878], [2.523855, 1.5035, 3.404878], [5.088986, 0.0, 3.616041], [12.388147, 1.5035, 3.616041], [14.729685, -0.0, 3.605362], [7.430524, 1.5035, 3.605362], [4.963296, -0.0, 0.013621], [12.262457, 1.5035, 0.013621], [13.05393, -0.0, 4.563259], [5.754769, 1.5035, 4.563259], [14.593351, -0.0, 1.737462], [7.29419, 1.5035, 1.737462], [3.423875, -0.0, 2.839418], [10.723036, 1.5035, 2.839418]]}}], "superlattice": {"thicknesses_A": {"β-Al₀.₅Ga₁.₅O₃": 14.0, "β-AlGaO₃": 13.7}, "atoms_held": [1, 4, 7, 10, 13, 16, 19, 22, 25, 28, 31, 34, 37, 40, 43, 46, 49, 52, 55, 58, 61, 64, 67, 70, 73, 76, 79, 82, 85, 88, 91, 94, 97, 100, 103, 106, 109, 112, 115, 118], "structure_before_relaxing_A": {"symbols": ["O", "O", "O", "O", "O", "O", "O", "O", "O", "O", "O", "O", "O", "O", "O", "O", "O", "O", "O", "O", "O", "O", "O", "O", "O", "O", "O", "O", "O", "O", "O", "O", "O", "O", "O", "O", "Al", "Al", "Al", "Ga", "Ga", "Ga", "Al", "Al", "Al", "Ga", "Ga", "Ga", "Ga", "Ga", "Ga", "Ga", "Ga", "Ga", "Ga", "Ga", "Ga", "Ga", "Ga", "Ga", "O", "O", "O", "O", "O", "O", "O", "O", "O", "O", "O", "O", "O", "O", "O", "O", "O", "O", "O", "O", "O", "O", "O", "O", "O", "O", "O", "O", "O", "O", "O", "O", "O", "O", "O", "O", "Al", "Al", "Al", "Al", "Al", "Al", "Al", "Al", "Al", "Al", "Al", "Al", "Ga", "Ga", "Ga", "Ga", "Ga", "Ga", "Ga", "Ga", "Ga", "Ga", "Ga", "Ga"], "cell": [[14.598322, 0.0, 0.0], [0.0, 3.007, 0.0], [5.886332, 0.0, 27.681156]], "positions": [[3.338374, 0.0, 0.98453], [6.747688, 0.0, 5.634702], [10.157002, 0.0, 10.284874], [10.512331, 1.5035, 1.007306], [13.921645, 1.5035, 5.657478], [2.732637, 1.5035, 10.30765], [12.917642, 0.0, 1.042019], [1.728634, 0.0, 5.692191], [5.137948, 0.0, 10.342363], [5.651701, 1.5035, 0.962062], [9.061015, 1.5035, 5.612234], [12.470329, 1.5035, 10.262406], [8.175895, 0.0, 1.195284], [11.585209, 0.0, 5.845456], [14.994523, 0.0, 10.495628], [0.858552, 1.5035, 1.225825], [4.267866, 1.5035, 5.875997], [7.67718, 1.5035, 10.526169], [9.831742, 0.0, 3.454888], [13.241056, 0.0, 8.10506], [16.65037, 0.0, 12.755232], [2.550763, 1.5035, 3.424346], [5.960077, 1.5035, 8.074518], [9.369391, 1.5035, 12.72469], [5.089994, 0.0, 3.608153], [8.499308, 0.0, 8.258325], [11.908622, 0.0, 12.908497], [12.355935, 1.5035, 3.68811], [15.765249, 1.5035, 8.338282], [4.576241, 1.5035, 12.988454], [14.669262, 0.0, 3.665642], [3.480254, 0.0, 8.315814], [6.889568, 0.0, 12.965986], [7.495305, 1.5035, 3.642866], [10.904619, 1.5035, 8.293038], [14.313933, 1.5035, 12.94321], [5.008278, 0.0, 0.000463], [8.417592, 0.0, 4.650635], [11.826906, 0.0, 9.300807], [12.252828, 1.5035, 0.022596], [1.06382, 1.5035, 4.672768], [4.473134, 1.5035, 9.32294], [12.999359, 0.0, 4.649708], [16.408673, 0.0, 9.29988], [5.219665, 0.0, 13.950052], [5.754809, 1.5035, 4.627576], [9.164123, 1.5035, 9.277748], [12.573437, 1.5035, 13.92792], [14.579031, 0.0, 1.806134], [3.390023, 0.0, 6.456306], [6.799337, 0.0, 11.106478], [7.297231, 1.5035, 1.777911], [10.706545, 1.5035, 6.428083], [14.115859, 1.5035, 11.078255], [3.428606, 0.0, 2.844038], [6.83792, 0.0, 7.49421], [10.247234, 0.0, 12.144382], [10.710405, 1.5035, 2.872261], [14.119719, 1.5035, 7.522433], [2.930711, 1.5035, 12.172605], [13.515483, 0.0, 14.922033], [16.934387, 0.0, 19.498913], [5.754969, 0.0, 24.075793], [6.216322, 1.5035, 14.922033], [9.635226, 1.5035, 19.498913], [13.05413, 1.5035, 24.075793], [8.55786, 0.0, 14.911355], [11.976764, 0.0, 19.488235], [15.395668, 0.0, 24.065115], [15.857021, 1.5035, 14.911355], [4.677603, 1.5035, 19.488235], [8.096507, 1.5035, 24.065115], [3.82383, 0.0, 15.122518], [7.242734, 0.0, 19.699398], [10.661638, 0.0, 24.276278], [11.122991, 1.5035, 15.122518], [14.541895, 1.5035, 19.699398], [17.960799, 1.5035, 24.276278], [5.452636, 0.0, 17.355394], [8.87154, 0.0, 21.932274], [12.290444, 0.0, 26.509154], [12.751797, 1.5035, 17.355394], [16.170701, 1.5035, 21.932274], [19.589605, 1.5035, 26.509154], [15.316928, 0.0, 17.566557], [18.735832, 0.0, 22.143437], [7.556414, 0.0, 26.720317], [8.017767, 1.5035, 17.566557], [11.436671, 1.5035, 22.143437], [14.855575, 1.5035, 26.720317], [10.359305, 0.0, 17.555878], [13.778209, 0.0, 22.132758], [17.197113, 0.0, 26.709638], [17.658466, 1.5035, 17.555878], [6.479048, 1.5035, 22.132758], [9.897952, 1.5035, 26.709638], [15.191238, 0.0, 13.964137], [4.01182, 0.0, 18.541017], [7.430724, 0.0, 23.117897], [7.892077, 1.5035, 13.964137], [11.310981, 1.5035, 18.541017], [14.729885, 1.5035, 23.117897], [8.68355, 0.0, 18.513775], [12.102454, 0.0, 23.090655], [15.521358, 0.0, 27.667535], [15.982711, 1.5035, 18.513775], [19.401615, 1.5035, 23.090655], [8.222197, 1.5035, 27.667535], [10.222971, 0.0, 15.687978], [13.641875, 0.0, 20.264858], [17.060779, 0.0, 24.841738], [17.522132, 1.5035, 15.687978], [6.342714, 1.5035, 20.264858], [9.761618, 1.5035, 24.841738], [13.651817, 0.0, 16.789934], [17.070721, 0.0, 21.366814], [5.891303, 0.0, 25.943694], [6.352656, 1.5035, 16.789934], [9.77156, 1.5035, 21.366814], [13.190464, 1.5035, 25.943694]]}, "structure_after_relaxing_A": {"symbols": ["O", "O", "O", "O", "O", "O", "O", "O", "O", "O", "O", "O", "O", "O", "O", "O", "O", "O", "O", "O", "O", "O", "O", "O", "O", "O", "O", "O", "O", "O", "O", "O", "O", "O", "O", "O", "Al", "Al", "Al", "Ga", "Ga", "Ga", "Al", "Al", "Al", "Ga", "Ga", "Ga", "Ga", "Ga", "Ga", "Ga", "Ga", "Ga", "Ga", "Ga", "Ga", "Ga", "Ga", "Ga", "O", "O", "O", "O", "O", "O", "O", "O", "O", "O", "O", "O", "O", "O", "O", "O", "O", "O", "O", "O", "O", "O", "O", "O", "O", "O", "O", "O", "O", "O", "O", "O", "O", "O", "O", "O", "Al", "Al", "Al", "Al", "Al", "Al", "Al", "Al", "Al", "Al", "Al", "Al", "Ga", "Ga", "Ga", "Ga", "Ga", "Ga", "Ga", "Ga", "Ga", "Ga", "Ga", "Ga"], "cell": [[14.598322, 0.0, 0.0], [0.0, 3.007, 0.0], [5.886332, 0.0, 27.681156]], "positions": [[3.288704, -0.0, 0.982554], [6.747688, 0.0, 5.634702], [10.150338, 0.0, 10.294788], [10.516143, 1.5035, 1.018085], [13.921645, 1.5035, 5.657478], [2.734461, 1.5035, 10.305144], [12.938745, -0.0, 1.054114], [1.728634, 0.0, 5.692191], [5.138961, -0.0, 10.345391], [5.623542, 1.5035, 0.983473], [9.061015, 1.5035, 5.612234], [12.470366, 1.5035, 10.256919], [8.162446, -0.0, 1.19921], [11.585209, 0.0, 5.845456], [14.996758, -0.0, 10.494696], [0.911736, 1.5035, 1.208779], [4.267866, 1.5035, 5.875997], [7.672082, 1.5035, 10.517078], [9.829507, 0.0, 3.455819], [13.241056, 0.0, 8.10506], [16.663818, 0.0, 12.751306], [2.55586, 1.5035, 3.433437], [5.960077, 1.5035, 8.074518], [9.316206, 1.5035, 12.741737], [5.088981, 0.0, 3.605125], [8.499308, 0.0, 8.258325], [11.887519, 0.0, 12.896402], [12.355898, 1.5035, 3.693597], [15.765249, 1.5035, 8.338282], [4.6044, 1.5035, 12.967042], [14.675926, -0.0, 3.655728], [3.480254, 0.0, 8.315814], [6.939238, 0.0, 12.967962], [7.493481, 1.5035, 3.645372], [10.904619, 1.5035, 8.293038], [14.310121, 1.5035, 12.932431], [4.969689, -0.0, 0.029337], [8.417592, 0.0, 4.650635], [11.824463, -0.0, 9.30315], [12.260922, 1.5035, 0.035908], [1.06382, 1.5035, 4.672768], [4.475242, 1.5035, 9.322296], [13.001801, 0.0, 4.647366], [16.408673, 0.0, 9.29988], [5.258253, 0.0, 13.921179], [5.7527, 1.5035, 4.62822], [9.164123, 1.5035, 9.277748], [12.565342, 1.5035, 13.914608], [14.61781, 0.0, 1.78955], [3.390023, 0.0, 6.456306], [6.80316, -0.0, 11.107429], [7.283462, 1.5035, 1.783654], [10.706545, 1.5035, 6.428083], [14.114339, 1.5035, 11.068109], [3.424783, 0.0, 2.843087], [6.83792, 0.0, 7.49421], [10.208454, -0.0, 12.160966], [10.711925, 1.5035, 2.882407], [14.119719, 1.5035, 7.522433], [2.94448, 1.5035, 12.166862], [13.566575, -0.0, 14.924802], [16.934387, 0.0, 19.498913], [5.759803, -0.0, 24.067301], [6.212019, 1.5035, 14.910812], [9.635226, 1.5035, 19.498913], [13.05128, 1.5035, 24.078015], [8.539238, -0.0, 14.896152], [11.976764, 0.0, 19.488235], [15.393391, -0.0, 24.062136], [15.885835, 1.5035, 14.890176], [4.677603, 1.5035, 19.488235], [8.095365, 1.5035, 24.070988], [3.837184, -0.0, 15.119285], [7.242734, 0.0, 19.699398], [10.657943, 0.0, 24.276098], [11.069423, 1.5035, 15.138537], [14.541895, 1.5035, 19.699398], [17.963727, 1.5035, 24.283272], [5.456331, -0.0, 17.355574], [8.87154, 0.0, 21.932274], [12.27709, 0.0, 26.512387], [12.748869, 1.5035, 17.348399], [16.170701, 1.5035, 21.932274], [19.643173, 1.5035, 26.493135], [15.319205, 0.0, 17.569536], [18.735832, 0.0, 22.143437], [7.575037, 0.0, 26.735519], [8.018909, 1.5035, 17.560684], [11.436671, 1.5035, 22.143437], [14.826761, 1.5035, 26.741496], [10.354471, 0.0, 17.564371], [13.778209, 0.0, 22.132758], [17.146021, 0.0, 26.70687], [17.661316, 1.5035, 17.553657], [6.479048, 1.5035, 22.132758], [9.902255, 1.5035, 26.72086], [15.230842, -0.0, 13.934952], [4.01182, 0.0, 18.541017], [7.432869, -0.0, 23.114582], [7.882957, 1.5035, 13.949376], [11.310981, 1.5035, 18.541017], [14.727904, 1.5035, 23.118033], [8.681406, 0.0, 18.51709], [12.102454, 0.0, 23.090655], [15.481754, 0.0, 27.69672], [15.984693, 1.5035, 18.513639], [19.401615, 1.5035, 23.090655], [8.231318, 1.5035, 27.682296], [10.183644, 0.0, 15.704106], [13.641875, 0.0, 20.264858], [17.055742, 0.0, 24.840599], [17.535949, 1.5035, 15.683036], [6.342714, 1.5035, 20.264858], [9.76278, 1.5035, 24.852615], [13.656854, 0.0, 16.791073], [17.070721, 0.0, 21.366814], [5.93063, -0.0, 25.927565], [6.351494, 1.5035, 16.779057], [9.77156, 1.5035, 21.366814], [13.176647, 1.5035, 25.948636]]}}, "run_times": ["r²SCAN relaxation of a strained layer in the DFT code, 2 runs (20 atoms): 19 to 25 s each on 16 vCPUs (AMD EPYC, Intel Xeon).", "r²SCAN bands and permittivity of a strained layer in the DFT code, 2 runs (20 atoms): 44 to 104 s each on 16 vCPUs (AMD EPYC, Intel Xeon).", "r²SCAN, HSE06, dielectric-dependent hybrid and spin–orbit levels of a strained layer in the DFT code, 2 runs (20 atoms): 32 to 35 s each on 16 vCPUs (AMD EPYC).", "r²SCAN relaxation of the superlattice (120 atoms): 48 s on 16 vCPUs (Intel Xeon)."]}